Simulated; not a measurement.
{"formula": "K3La2SmTe6", "space_group": "C2/m", "property": "refractive index and optical absorption", "method": {"name": "r²SCAN+rVV10 by independent particles, moved to HSE06's gap, without excitons, local fields, phonons or spin–orbit coupling", "program": "our DFT code", "known_error": "We have no test with 4f electrons held in the core, and in our tests on 54 other crystals with direct gaps over 1.2 eV, it missed the refractive index measured below the gap by 3% on average."}, "notes": ["If p, d or f levels of Te form a band edge, spin–orbit coupling mixes them, which can brighten a weak or forbidden transition, though not one that parity forbids, and can shrink the spread between polarisations. The 4f electrons of Sm are held in the core, so every transition from or to them is missing, and the real crystal can absorb light below these onsets. r²SCAN+rVV10 misplaces the f levels of La, so the transitions from or to them are unreliable.", "The onsets share the error of HSE06's gap. In our tests on six semiconductors with 4f electrons in the core, HSE06's gap was narrower than the measured one, mostly an edge of absorption, by 0.35 eV on average and by up to 0.6.", "Coordinates of k are in the reciprocal axes of the conventional cell.", "The remaining notes are on the crystal's structure and ground state.", "Sm is calculated as trivalent, with its 4f electrons held in the core, so their moment and levels are left out. Its PAW file is pslibrary's, regenerated with an added f projector that was set by agreement with VASP.", "Sm's empty 4f level may really lie below the conduction band, and narrow the gap.", "The gap in r²SCAN+rVV10 is typically 20 to 30% too narrow, by our tests.", "With spin–orbit coupling a gap in r²SCAN+rVV10 is usually too narrow, so it needn't be nearer the real one than the gap without.", "The ground state's values with spin–orbit coupling are our DFT code's without it, plus the changes that VASP finds in r²SCAN, since our DFT code can't add it with our PAW files that hold 4f electrons in the core."], "caution": "Some of these results are doubtful; see the notes after them.", "values": {"refractive_index_at_long_wavelengths": 2.46, "electronic_permittivity": 6.06, "refractive_index_at_589_nm": 2.76, "refractive_index_at_589_nm_by_polarisation": {"perpendicular to the ab plane": 2.57, "along b": 2.85, "along a": 2.85}, "birefringence_at_long_wavelengths": 0.164, "birefringence_at_589_nm": 0.283, "abbe_number": null, "onset_of_direct_absorption_at_1_per_μm_eV": 2.73, "onset_above_band_gap_eV": 0.63, "onset_of_direct_absorption_at_10_per_μm_eV": 2.86, "direct_absorption_at_589_nm_per_μm": 0, "efficiency_of_an_ideal_solar_cell_0.5_μm_thick_by_direct_absorption_percent": 6.2}, "structure": {"cell": {"a": 8.025, "b": 13.901, "c": 8.519, "beta": 108.31}, "sites": [["K", "2a", 0, 0, 0], ["K", "4g", 0, 0.3315, 0], ["La", "4h", 0, 0.1664, 0.5], ["Sm", "2d", 0, 0.5, 0.5], ["Te", "4i", 0.2469, 0, 0.7193], ["Te", "8j", 0.2361, 0.3368, 0.7188]], "relaxed_in": "r²SCAN+rVV10", "starting_structure": "a calculated one from the Alexandria database"}, "ground_state": {"method": "r²SCAN+rVV10", "program": "our DFT code", "energy_above_hull_meV_per_atom": 2, "magnetic_order_without_4f_moments": "none"}, "notes_on_the_results": {"notes": ["Every transition is moved up by 0.36 eV, which makes the least direct gap 2.53 eV, as in HSE06. The band gap in HSE06 is 2.10 eV, and without phonons nothing is absorbed between the two.", "The transition across r²SCAN+rVV10's least direct gap, at a point near k = (0, 0.87, 0), is forbidden or nearly so: its Kane energy 2|p|²/m is under 0.01 eV. The first transition at that point whose mean Kane energy is 1 eV or more lies 0.31 eV higher.", "Some polarisation reaches 1 per μm at 2.72 eV, and at 2.83 eV all of them do, a spread of 0.11 eV. The first polarisation lies along a and the last perpendicular to the ab plane, 87° apart.", "Up to 10 eV, the mean ε₂, smoothed by 0.1 eV, has peaks of 10 at 3.2 eV and 8.7 at 5.5 eV.", "The mean index rises by 0.3823 from 656 to 486 nm, for an Abbe number of 4.6, which doesn't count, since the crystal absorbs at or near those wavelengths.", "Sunlight (AM1.5G) offers 12.5 mA/cm² above the band gap of 2.10 eV, of which a film 500 nm thick on a mirror, with no reflection at its front, absorbs 3.8 by direct transitions. With only the radiative loss of a perfect absorber with that gap, a film's efficiency would be 6.2%. With so indirect a gap a real film also absorbs with a phonon's help, as silicon does, and could be far more efficient.", "Spin–orbit coupling, which is left out, narrows the least direct gap by an estimated 0.12 eV, and may move the onsets by as much.", "The remaining notes are on the crystal's structure and ground state.", "The ground state's band edges weren't searched for again with spin–orbit coupling, so its gap with that may be too wide."]}, "run_times": {"this_property": ["Our DFT code, HSE06 single point with band energies (12 atoms, 3×3×3 k-mesh, bands at 7 k-points): 5.4 min on 16 vCPUs (Intel Xeon).", "Our DFT code, r²SCAN+rVV10 single point with independent-particle optics (12 atoms, 36 k-points, 183 bands, k·p interpolation between the k-points): 1.8 min on 4 vCPUs (Intel Xeon).", "Our DFT code, r²SCAN+rVV10 single point with independent-particle optics (12 atoms, 36 k-points, 1 k-point for the optics, 55 empty bands): 2.4 min on 4 vCPUs (Intel Xeon).", "Together these used 1.7 vCPU-hours."]}}